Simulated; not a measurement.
{"formula": "LaCe2AcN4", "space_group": "P2/m", "property": "Bader charges", "method": {"name": "r²SCAN, with Bader's analysis of the density", "program": "our DFT code", "known_error": "In our tests on over 100 crystals, our DFT code's and VASP's mean charges of an element differed by 0.01 e in the median, and by about 0.3 e at most, in perchlorates, where our DFT code's match a calculation with all the electrons."}, "notes": ["Sites are numbered by element in the order of the structure's list, and are given only where an element's atoms differ by 0.05 e or more.", "A Bader charge is not an oxidation state: in a salt it's usually smaller, and in an alloy it also counts how the atoms share the space.", "Our own script averages the atoms' charges, and gives any maximum of the density on a bond between two like atoms of a non-metal or metalloid to those atoms.", "Electrons between the atoms, as in an electride, count as an atom's unless the density has a maximum there.", "The values leave out spin–orbit coupling.", "The remaining notes are on the crystal's structure and ground state.", "r²SCAN leaves the 4f electron of trivalent Ce at the Fermi level, which can make an insulator a metal. A partly filled 4f shell has several states in r²SCAN, and a calculation can end in one that is up to 0.1 eV per atom above the lowest.", "r²SCAN can give a metal moments that are too large, or that the real one lacks, and can choose the wrong order."], "caution": "The crystal's structure or ground state is in some doubt; see the notes after the results.", "values": {"mean_charges_e": {"La": 1.68, "Ce": 1.86, "Ac": 1.78, "N": -1.8}, "charges_of_unlike_sites_e": {"Ce1": 1.89, "Ce2": 1.82}, "mean_basin_volumes_Å3": {"La": 20.4, "Ce": 18.2, "Ac": 22.8, "N": 15.9}}, "structure": {"cell": {"a": 6.391, "b": 3.687, "c": 6.434, "beta": 109.33}, "sites": [["La", "1a", 0, 0, 0], ["Ce", "1f", 0, 0.5, 0.5], ["Ce", "1g", 0.5, 0, 0.5], ["Ac", "1e", 0.5, 0.5, 0], ["N", "2m", 0.2353, 0, 0.7238], ["N", "2n", 0.251, 0.5, 0.2707]], "relaxed_in": "r²SCAN", "starting_structure": "a calculated one from the Alexandria database"}, "ground_state": {"method": "r²SCAN", "program": "our DFT code", "energy_above_hull_meV_per_atom": 18, "magnetic_order": "antiferromagnetic", "kind_of_order_is_decided_in_this_method": false}, "notes_on_the_results": {"notes": ["The remaining notes are on the crystal's structure and ground state.", "The magnetic order is undecided, since the lowest states are too close to rank with confidence."]}, "run_times": {"this_property": ["Our DFT code, r²SCAN single point with Bader charges (16 atoms, 320 k-points, spin-polarised): 3.0 min on 16 vCPUs (Intel Xeon)."]}}